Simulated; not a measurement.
{"property": "migration barrier of a dopant or an impurity", "host": "GaP", "host_structure": "zinc-blende", "guest": "Pt", "defect": "interstitial Pt", "charge": 0, "unpaired_electrons": 0, "choice_of_charge": "A rough first look in r²SCAN tried the charges +2, +1 and 0. This one was taken as the lowest of those over part of the gap. It needn't be the stable one at a given Fermi level.", "definition": "The highest point of the lowest path that was found on which the guest can travel without end in at least one direction, counted from the defect's lowest form (a form is a relaxed local minimum), at a fixed charge and spin. As for diffusion in equilibrium, the path needn't pass through that form, though a guest that starts there has to get out of it first. The guest may take a host atom's site while that atom stays beside it (within 3.3 Å for the lowest form, unless the path has a lower one, and about 4.7 Å on the way, or 0.3 Å more in the larger cell). It leaves out the energy to form the defect, and any trapping at others.", "method": "Plane-wave PAW DFT in our DFT code, on the host's r²SCAN lattice, with the supercell fixed and all atoms free. Forms were relaxed from many starts and joined by climbing-image elastic bands, in r²SCAN at 420 eV, in 64 sites with 2×2×2 k-points. The search then went on from its low forms and hops in 216 sites with one mean-value k-point. In all it took 53 relaxations and 21 bands in r²SCAN. r²SCAN's barrier is from single points on the deciding structures, at 520 eV with 2×2×2 k-points. HSE06's adds to each of those the change from r²SCAN to HSE06 in the 64-site cell, where both relaxed the forms and the bands. HSE06 had no search of its own. The barrier has no spin polarisation. Single points at 420 eV, with the searches' k-points, then tested the lowest form and the highest saddle against r²SCAN's triplet and, if that lay under 2.5 eV above, against a start with opposite spins. Warnings about magnetism can come from those. There is no zero-point, thermal, spin–orbit or added dispersion term.", "known_errors": "Against measured barriers of interstitials, r²SCAN missed 13 in covalent semiconductors, mostly silicon, by 0.11 eV on average (at worst 0.75 too low); 5 of H, Li and He in TiO₂, SnO₂ and In₂O₃ by 0.42 eV on average (at worst 1.15 too low); and 10 loosely measured ones, most in nitrides, by 0.43 eV on average (at worst 1.15 too low). HSE06 did about as well. None was of a halogen or in HfO₂, ZrO₂ or Al₂O₃, and a measured barrier can include trapping or be along a harder direction. The search can miss a lower form or path. A second one, with other random starts and twice the effort, moved 3 of 97 barriers by over 0.1 eV. VASP, on the same structures, came within 0.02 eV of 18 r²SCAN barriers of closed-shell defects in hosts with a gap, on average, and 0.11 at worst.", "migration_barrier_eV": {"r2SCAN": 0.79, "HSE06": 0.76}, "r2SCAN_barrier_is_for_travel": "in all three dimensions", "directions": {"about": "These are r²SCAN's as relaxed, and those by extent count from form A. Directions and planes are in the conventional cell, and stand for their equivalents, which together may span more dimensions than one path does. All but the lowest had a lighter search, and so are upper bounds.", "r2SCAN_barriers_by_extent_of_travel_eV": {"in all three dimensions": 0.8}}, "path": {"about": "Structures and energies here are r²SCAN's as relaxed, before the final single points, and energies count from form A. A letter stands for all of a form's copies by symmetry, and a hop may be taken either way. Up to five of the lowest forms are listed, with those on the path. Other atoms than those named may lie well off their sites.", "forms": {"A": {"r2SCAN_energy_eV": 0.0, "is": "Pt between the sites. Nearest to the guest are 3 P at 2.35 to 2.44 Å and 3 Ga at 2.42 to 2.52 Å."}, "B": {"r2SCAN_energy_eV": 1.07, "is": "Pt on a site of Ga, with a displaced Ga atom 2.4 Å from it. Nearest to the guest are 4 P at 2.37 Å and 1 Ga at 2.37 Å."}}, "hops": [{"hop": 1, "between": ["A", "A"], "largest_moves": "Pt by 2.2 Å", "r2SCAN_energies_along_it_eV": [0.0, 0.14, 0.8, 0.39, 0.07, 0.04], "is_the_highest": true}, {"hop": 2, "between": ["A", "A"], "largest_moves": "Pt by 1.6 Å", "r2SCAN_energies_along_it_eV": [0.0, 0.09, 0.23, 0.09, 0.0]}], "a_sequence_of_hops_that_repeats": [1, 2], "at_the_highest_saddle": "Nearest to the guest are 1 P at 2.31 Å, 1 Ga at 2.33 Å, 3 Ga at 2.55 to 2.73 Å and 2 P at 2.66 to 2.67 Å."}, "r2SCAN_as_relaxed_by_sites_in_the_supercell_eV": {"64": 0.79, "216": 0.8, "64, for the larger cell's form and saddle": 0.79}, "structures": {"about": "The cells are the host's r²SCAN ones. The atoms are those within 4.5 Å of the guest, in Å from it, as r²SCAN relaxed them. The saddle needn't lie beside the lowest form.", "space_group": "F-43m (216)", "conventional_cell_ang": [[5.451, 0.0, 0.0], [0.0, 5.451, 0.0], [0.0, 0.0, 5.451]], "supercell_ang": [[0.0, -16.353, 0.0], [-16.353, 0.0, 0.0], [0.0, 0.0, -16.353]], "lowest_form": ["Pt 0.00 0.00 0.00", "P -0.89 2.05 -0.75", "P 2.06 -0.92 -0.72", "Ga 0.58 0.56 -2.28", "P -0.83 -0.89 2.11", "Ga -2.33 0.55 0.67", "Ga 0.58 -2.35 0.68", "P 1.90 1.87 1.98", "Ga 0.54 3.29 0.64", "Ga 3.32 0.51 0.64", "Ga 0.55 0.52 3.39", "Ga -2.15 -2.17 -2.06", "P -0.82 -0.85 -3.52", "P -3.59 -0.85 -0.73", "P -0.82 -3.61 -0.73", "P 1.96 1.93 -3.50"], "highest_saddle": ["Pt 0.00 0.00 0.00", "P -0.32 2.26 0.33", "Ga 1.57 0.71 -1.56", "Ga -1.70 0.84 1.71", "P -0.16 -0.61 -2.58", "P 2.59 -0.62 0.17", "Ga -1.56 -1.94 -1.09", "Ga 1.10 -1.94 1.57", "P -2.98 -0.59 0.27", "P -0.26 -0.59 2.99", "P -0.22 -3.38 0.23", "Ga -1.59 3.51 -1.14", "Ga 1.15 3.51 1.60", "Ga -1.56 0.78 -3.88", "Ga 3.89 0.78 1.57", "P -2.93 2.12 -2.50", "P 2.51 2.12 2.94", "P 2.68 2.29 -2.67"]}, "warnings_in_any_run_including_those_set_aside": {"cutoff_below_recommended": "The cutoff of 420 eV is below the recommended 500 eV.", "lost_moment": "An atom or the cell lost its initial magnetic moment."}, "run_times": ["a first look at one charge, with several r²SCAN relaxations side by side, in our DFT code (65 atoms): 549 s on 16 vCPUs (AMD EPYC).", "a stretch of the search, which is many r²SCAN relaxations and elastic bands, in our DFT code, 2 runs (65 to 217 atoms): 2,882 to 5,806 s each on 16 vCPUs (AMD EPYC).", "r²SCAN single point, in our DFT code, 2 runs (65 atoms): 58 to 67 s each on 16 vCPUs (AMD EPYC).", "r²SCAN single point, at the higher cutoff and on the finer mesh, in our DFT code, 2 runs (217 atoms): 347 to 363 s each on 16 vCPUs (AMD EPYC).", "relaxations in r²SCAN and then in HSE06, in our DFT code (65 atoms): 192 s on 16 vCPUs (AMD EPYC).", "elastic bands in r²SCAN and then in HSE06, with their ends' relaxations, in our DFT code (65 atoms): 640 s on 16 vCPUs (AMD EPYC).", "HSE06 single point, in our DFT code (65 atoms): 134 s on 16 vCPUs (AMD EPYC).", "r²SCAN single points that test a closed shell against spin-polarised states, in our DFT code (217 atoms): 593 s on 16 vCPUs (AMD EPYC).", "r²SCAN and HSE06 single points that test a closed shell against spin-polarised states, in our DFT code, 2 runs (65 atoms): 877 to 898 s each on 16 vCPUs (AMD EPYC)."]}